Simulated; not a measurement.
{"series": "H replaced by Cl, on diamond(111), with one H on each top C atom", "what_changes": "the coverage", "about": "These values are gathered from the members' own records, and the series may have further members that aren't given here. A pair of members is compared in the methods that have both. The methods disagree on it if two put it in opposite orders, each by more than any stated margin, and it's otherwise too close to tell if one is within that margin. Signs are counted likewise. A percentage is null where the mean size is within the margin. Agreement between methods doesn't show that they're right.", "quantities": [{"quantity": "the mean energy of H(surface) + HCl(g) → Cl(surface) + H₂(g), in eV", "methods_and_checks": ["r²SCAN+rVV10, on the lowest structures that a search on learned potentials and DFT's relaxations found. A mean or a change counts from the starting surface. RPBE, rev-vdW-DF2 and HSE06 are single points on the r²SCAN+rVV10 structures and lattice, and of those only rev-vdW-DF2 has dispersion. The cell keeps the untreated lattice, so a modified layer can be strained. Energies have no zero-point, thermal or spin–orbit terms, and none is a barrier. Against measurements, r²SCAN+rVV10 overbound atoms on metals by a mean 12% of their bonds (28% for halogens), where RPBE erred by 5%, and its shifts of levels were off by 38%. Both missed our marks. No binding energy was checked on a semiconductor."], "members": [{"member": "1.1 per nm², or 1/16 for each (1×1) cell of the unreconstructed face", "note": "The added atoms lie on the surface, and break none of its back bonds.", "r²SCAN+rVV10": 0.6, "RPBE": 0.98, "rev-vdW-DF2": 0.54, "HSE06": 0.9}, {"member": "4.6 per nm², or 1/4 for each (1×1) cell of the unreconstructed face", "note": "The added atoms lie on the surface, and break none of its back bonds.", "r²SCAN+rVV10": 0.64, "RPBE": 1.04, "rev-vdW-DF2": 0.58, "HSE06": 0.95}, {"member": "9.1 per nm², or 1/2 for each (1×1) cell of the unreconstructed face", "note": "The added atoms lie on the surface, and break none of its back bonds.", "r²SCAN+rVV10": 1.27, "RPBE": 1.72, "rev-vdW-DF2": 1.18, "HSE06": 1.59}, {"member": "13.7 per nm², or 3/4 for each (1×1) cell of the unreconstructed face", "note": "The added atoms lie on the surface, and break none of its back bonds. Formed, and still on the surface: 2 HCl. Its own record lists a doubt.", "r²SCAN+rVV10": 2.11, "RPBE": 2.5, "rev-vdW-DF2": 2.03, "HSE06": 2.45}, {"member": "18.3 per nm², or 1 for each (1×1) cell of the unreconstructed face", "note": "Back bonds broken in the cell, besides those of the atoms that were exchanged: 16. Added atoms that lie beneath a neighbour: 4. Atoms other than H, N, O, S and halogens that lie over 1.2 Å from the starting places that they best match: 32 C (up to 5.3 Å; 32 lifted by over 1.5 Å, and at most 5.3). With so many moved, another matching of the atoms could give far fewer broken and new bonds. Part or all of the modified layer has lifted off, as a free sheet or ribbon of C₃₂Cl₈ a cell, with no bond to the slab and 3.2 Å from its nearest atom, so all the values are for that, over the surface beneath.", "r²SCAN+rVV10": 2.09, "RPBE": 2.1, "rev-vdW-DF2": 2.06, "HSE06": 2.43}], "agreement": {"margin": 0.03, "all methods": {"on_each_member's_sign": {"agree": 5, "disagree": 0}, "on_each_pair's_order": {"agree": 9, "disagree": 0, "too_close_to_tell": 1}}, "RPBE against r²SCAN+rVV10": {"on_each_member's_sign": {"agree": 5, "disagree": 0}, "on_each_pair's_order": {"agree": 9, "disagree": 0, "too_close_to_tell": 1}, "mean_difference": 0.326, "mean_absolute_difference_as_percent_of_the_mean_size": 24.3, "mean_absolute_difference_in_changes_between_members_as_percent_of_their_mean_size": 20.1}, "rev-vdW-DF2 against r²SCAN+rVV10": {"on_each_member's_sign": {"agree": 5, "disagree": 0}, "on_each_pair's_order": {"agree": 9, "disagree": 0, "too_close_to_tell": 1}, "mean_difference": -0.064, "mean_absolute_difference_as_percent_of_the_mean_size": 4.8, "mean_absolute_difference_in_changes_between_members_as_percent_of_their_mean_size": 3.1}, "HSE06 against r²SCAN+rVV10": {"on_each_member's_sign": {"agree": 5, "disagree": 0}, "on_each_pair's_order": {"agree": 9, "disagree": 0, "too_close_to_tell": 1}, "mean_difference": 0.322, "mean_absolute_difference_as_percent_of_the_mean_size": 24.0, "mean_absolute_difference_in_changes_between_members_as_percent_of_their_mean_size": 2.5}}}, {"quantity": "the rise of the vacuum level over the slab's inside, in eV", "methods_and_checks": [{"for": ["1.1 per nm², or 1/16 for each (1×1) cell of the unreconstructed face", "4.6 per nm², or 1/4 for each (1×1) cell of the unreconstructed face", "9.1 per nm², or 1/2 for each (1×1) cell of the unreconstructed face", "13.7 per nm², or 3/4 for each (1×1) cell of the unreconstructed face"], "about": "r²SCAN+rVV10, on the lowest structures that a search on learned potentials and DFT's relaxations found. A mean or a change counts from the starting surface. RPBE, rev-vdW-DF2 and HSE06 are single points on the r²SCAN+rVV10 structures and lattice, and of those only rev-vdW-DF2 has dispersion. The cell keeps the untreated lattice, so a modified layer can be strained. Energies have no zero-point, thermal or spin–orbit terms, and none is a barrier. Against measurements, r²SCAN+rVV10 overbound atoms on metals by a mean 12% of their bonds (28% for halogens), where RPBE erred by 5%, and its shifts of levels were off by 38%. Both missed our marks. No binding energy was checked on a semiconductor."}, {"for": ["18.3 per nm², or 1 for each (1×1) cell of the unreconstructed face"], "about": "r²SCAN+rVV10, on the lowest structures that a search on learned potentials and DFT's relaxations found. A mean or a change counts from the starting surface. RPBE, rev-vdW-DF2 and HSE06 are single points on the r²SCAN+rVV10 structures and lattice, and of those only rev-vdW-DF2 has dispersion. The cell keeps the untreated lattice, so a modified layer can be strained. Energies have no zero-point, thermal or spin–orbit terms, and none is a barrier. Against measurements, r²SCAN+rVV10 overbound atoms on metals by a mean 12% of their bonds (28% for halogens), where RPBE erred by 5%, and its shifts of levels were off by 38%. Both missed our marks. No binding energy was checked on a semiconductor. A rebuilt layer's shift of levels depends on the structure that its search ended in, which all the methods share. In 76 such layers a second search moved it by a mean 22% (0.24 eV) in r²SCAN+rVV10, and by up to 2 eV, with a change of sign. It moved 78 plain overlayers' shifts by a mean 4%, and seven of those by 0.05 to 0.5 eV."}], "members": [{"member": "1.1 per nm², or 1/16 for each (1×1) cell of the unreconstructed face", "r²SCAN+rVV10": 0.46, "RPBE": 0.45, "rev-vdW-DF2": 0.42, "HSE06": 0.48}, {"member": "4.6 per nm², or 1/4 for each (1×1) cell of the unreconstructed face", "r²SCAN+rVV10": 1.54, "RPBE": 1.49, "rev-vdW-DF2": 1.41, "HSE06": 1.58}, {"member": "9.1 per nm², or 1/2 for each (1×1) cell of the unreconstructed face", "r²SCAN+rVV10": 2.27, "RPBE": 2.18, "rev-vdW-DF2": 2.09, "HSE06": 2.32}, {"member": "13.7 per nm², or 3/4 for each (1×1) cell of the unreconstructed face", "note": "Its own record lists a doubt.", "r²SCAN+rVV10": 3.41, "RPBE": 3.28, "rev-vdW-DF2": 3.16, "HSE06": 3.51}, {"member": "18.3 per nm², or 1 for each (1×1) cell of the unreconstructed face", "r²SCAN+rVV10": 2.85, "RPBE": 2.79, "rev-vdW-DF2": 2.66, "HSE06": 2.98}], "agreement": {"margin": 0.03, "all methods": {"on_each_member's_sign": {"agree": 5, "disagree": 0}, "on_each_pair's_order": {"agree": 10, "disagree": 0}}, "RPBE against r²SCAN+rVV10": {"on_each_member's_sign": {"agree": 5, "disagree": 0}, "on_each_pair's_order": {"agree": 10, "disagree": 0}, "mean_difference": -0.068, "mean_absolute_difference_as_percent_of_the_mean_size": 3.2, "mean_absolute_difference_in_changes_between_members_as_percent_of_their_mean_size": 3.9}, "rev-vdW-DF2 against r²SCAN+rVV10": {"on_each_member's_sign": {"agree": 5, "disagree": 0}, "on_each_pair's_order": {"agree": 10, "disagree": 0}, "mean_difference": -0.158, "mean_absolute_difference_as_percent_of_the_mean_size": 7.5, "mean_absolute_difference_in_changes_between_members_as_percent_of_their_mean_size": 6.7}, "HSE06 against r²SCAN+rVV10": {"on_each_member's_sign": {"agree": 5, "disagree": 0}, "on_each_pair's_order": {"agree": 10, "disagree": 0}, "mean_difference": 0.068, "mean_absolute_difference_as_percent_of_the_mean_size": 3.2, "mean_absolute_difference_in_changes_between_members_as_percent_of_their_mean_size": 3.9}}}, {"quantity": "the energy to take off CCl(g), in eV", "methods_and_checks": ["r²SCAN+rVV10. Each value is one local removal from the lowest structure that a search found, with ligands from within 5 Å. What stays behind was only relaxed, so a value is an upper bound, and can jump by several eV between members with the atom that was within reach and how well its hole heals. All the methods share those structures, so their agreement doesn't make such a jump a trend in etching. None has been checked against a measurement. RPBE, rev-vdW-DF2 and HSE06 are single points on the r²SCAN+rVV10 structures and lattice, and of those only rev-vdW-DF2 has dispersion. The cell keeps the untreated lattice, so a modified layer can be strained. Energies have no zero-point, thermal or spin–orbit terms, and none is a barrier."], "members": [{"member": "1.1 per nm², or 1/16 for each (1×1) cell of the unreconstructed face", "note": "Bonds cut: 3 C–C. It had 1 of its 1 ligand already.", "r²SCAN+rVV10": 10.0, "RPBE": 8.75, "rev-vdW-DF2": 9.94, "HSE06": 10.11}, {"member": "4.6 per nm², or 1/4 for each (1×1) cell of the unreconstructed face", "note": "Bonds cut: 3 C–C. It had 1 of its 1 ligand already.", "r²SCAN+rVV10": 9.93, "RPBE": 8.63, "rev-vdW-DF2": 9.89, "HSE06": 10.02}, {"member": "9.1 per nm², or 1/2 for each (1×1) cell of the unreconstructed face", "note": "Bonds cut: 3 C–C. It had 1 of its 1 ligand already.", "r²SCAN+rVV10": 8.48, "RPBE": 7.01, "rev-vdW-DF2": 8.49, "HSE06": 8.54}, {"member": "13.7 per nm², or 3/4 for each (1×1) cell of the unreconstructed face", "note": "Bonds cut: 3 C–C and 1 C–Cl. It had none of its 1 ligand, and took 1 from other atoms. Its own record lists a doubt.", "r²SCAN+rVV10": 5.73, "RPBE": 3.91, "rev-vdW-DF2": 5.48, "HSE06": 5.7}, {"member": "18.3 per nm², or 1 for each (1×1) cell of the unreconstructed face", "note": "Bonds cut: 3 C–C. It had 1 of its 1 ligand already.", "r²SCAN+rVV10": 10.58, "RPBE": 9.69, "rev-vdW-DF2": 10.63, "HSE06": 10.75}], "agreement": {"margin": 0.03, "all methods": {"on_each_member's_sign": {"agree": 5, "disagree": 0}, "on_each_pair's_order": {"agree": 10, "disagree": 0}}, "RPBE against r²SCAN+rVV10": {"on_each_member's_sign": {"agree": 5, "disagree": 0}, "on_each_pair's_order": {"agree": 10, "disagree": 0}, "mean_difference": -1.35, "mean_absolute_difference_as_percent_of_the_mean_size": 15.0, "mean_absolute_difference_in_changes_between_members_as_percent_of_their_mean_size": 18.5}, "rev-vdW-DF2 against r²SCAN+rVV10": {"on_each_member's_sign": {"agree": 5, "disagree": 0}, "on_each_pair's_order": {"agree": 10, "disagree": 0}, "mean_difference": -0.058, "mean_absolute_difference_as_percent_of_the_mean_size": 0.9, "mean_absolute_difference_in_changes_between_members_as_percent_of_their_mean_size": 6.0}, "HSE06 against r²SCAN+rVV10": {"on_each_member's_sign": {"agree": 5, "disagree": 0}, "on_each_pair's_order": {"agree": 10, "disagree": 0}, "mean_difference": 0.08, "mean_absolute_difference_as_percent_of_the_mean_size": 1.0, "mean_absolute_difference_in_changes_between_members_as_percent_of_their_mean_size": 4.0}}}, {"quantity": "the energy to take off CCl₂(g), in eV", "methods_and_checks": ["r²SCAN+rVV10. Each value is one local removal from the lowest structure that a search found, with ligands from within 5 Å. What stays behind was only relaxed, so a value is an upper bound, and can jump by several eV between members with the atom that was within reach and how well its hole heals. All the methods share those structures, so their agreement doesn't make such a jump a trend in etching. None has been checked against a measurement. RPBE, rev-vdW-DF2 and HSE06 are single points on the r²SCAN+rVV10 structures and lattice, and of those only rev-vdW-DF2 has dispersion. The cell keeps the untreated lattice, so a modified layer can be strained. Energies have no zero-point, thermal or spin–orbit terms, and none is a barrier."], "members": [{"member": "4.6 per nm², or 1/4 for each (1×1) cell of the unreconstructed face", "note": "Bonds cut: 1 C–Cl and 3 C–C. It had 1 of its 2 ligands, and took 1 from other atoms.", "r²SCAN+rVV10": 10.1, "RPBE": 8.21, "rev-vdW-DF2": 9.9, "HSE06": 10.04}, {"member": "9.1 per nm², or 1/2 for each (1×1) cell of the unreconstructed face", "note": "Bonds cut: 1 C–Cl and 3 C–C. It had 1 of its 2 ligands, and took 1 from other atoms.", "r²SCAN+rVV10": 7.28, "RPBE": 5.16, "rev-vdW-DF2": 7.28, "HSE06": 7.17}, {"member": "13.7 per nm², or 3/4 for each (1×1) cell of the unreconstructed face", "note": "Bonds cut: 3 C–C and 2 C–Cl. It had none of its 2 ligands, and took 2 from other atoms. Its own record lists a doubt.", "r²SCAN+rVV10": 3.9, "RPBE": 1.47, "rev-vdW-DF2": 3.76, "HSE06": 3.67}], "agreement": {"margin": 0.03, "all methods": {"on_each_member's_sign": {"agree": 3, "disagree": 0}, "on_each_pair's_order": {"agree": 3, "disagree": 0}}, "RPBE against r²SCAN+rVV10": {"on_each_member's_sign": {"agree": 3, "disagree": 0}, "on_each_pair's_order": {"agree": 3, "disagree": 0}, "mean_difference": -2.15, "mean_absolute_difference_as_percent_of_the_mean_size": 30.3, "mean_absolute_difference_in_changes_between_members_as_percent_of_their_mean_size": 8.7}, "rev-vdW-DF2 against r²SCAN+rVV10": {"on_each_member's_sign": {"agree": 3, "disagree": 0}, "on_each_pair's_order": {"agree": 3, "disagree": 0}, "mean_difference": -0.113, "mean_absolute_difference_as_percent_of_the_mean_size": 1.6, "mean_absolute_difference_in_changes_between_members_as_percent_of_their_mean_size": 3.2}, "HSE06 against r²SCAN+rVV10": {"on_each_member's_sign": {"agree": 3, "disagree": 0}, "on_each_pair's_order": {"agree": 3, "disagree": 0}, "mean_difference": -0.133, "mean_absolute_difference_as_percent_of_the_mean_size": 1.9, "mean_absolute_difference_in_changes_between_members_as_percent_of_their_mean_size": 2.7}}}, {"quantity": "the energy to take off CCl₄(g), in eV", "methods_and_checks": ["r²SCAN+rVV10. Each value is one local removal from the lowest structure that a search found, with ligands from within 5 Å. What stays behind was only relaxed, so a value is an upper bound, and can jump by several eV between members with the atom that was within reach and how well its hole heals. All the methods share those structures, so their agreement doesn't make such a jump a trend in etching. None has been checked against a measurement. RPBE, rev-vdW-DF2 and HSE06 are single points on the r²SCAN+rVV10 structures and lattice, and of those only rev-vdW-DF2 has dispersion. The cell keeps the untreated lattice, so a modified layer can be strained. Energies have no zero-point, thermal or spin–orbit terms, and none is a barrier."], "members": [{"member": "4.6 per nm², or 1/4 for each (1×1) cell of the unreconstructed face", "note": "Bonds cut: 4 C–Cl, 3 C–C and 1 C–H. It had none of its 4 ligands, and took 4 from other atoms.", "r²SCAN+rVV10": 11.82, "RPBE": 9.41, "rev-vdW-DF2": 11.77, "HSE06": 11.29}, {"member": "9.1 per nm², or 1/2 for each (1×1) cell of the unreconstructed face", "note": "Bonds cut: 3 C–Cl and 3 C–C. It had 1 of its 4 ligands, and took 3 from other atoms. Its own record lists a doubt.", "r²SCAN+rVV10": 6.58, "RPBE": 3.57, "rev-vdW-DF2": 6.64, "HSE06": 6.05}, {"member": "13.7 per nm², or 3/4 for each (1×1) cell of the unreconstructed face", "note": "Bonds cut: 3 C–C, 1 Cl–H and 2 C–Cl. It had 1 of its 4 ligands, and took 3 from other atoms. Its own record lists a doubt.", "r²SCAN+rVV10": 1.1, "RPBE": -1.5, "rev-vdW-DF2": 1.07, "HSE06": 0.49}], "agreement": {"margin": 0.03, "all methods": {"on_each_member's_sign": {"agree": 2, "disagree": 1}, "on_each_pair's_order": {"agree": 3, "disagree": 0}}, "RPBE against r²SCAN+rVV10": {"on_each_member's_sign": {"agree": 2, "disagree": 1}, "on_each_pair's_order": {"agree": 3, "disagree": 0}, "mean_difference": -2.67, "mean_absolute_difference_as_percent_of_the_mean_size": 41.1, "mean_absolute_difference_in_changes_between_members_as_percent_of_their_mean_size": 5.6}, "rev-vdW-DF2 against r²SCAN+rVV10": {"on_each_member's_sign": {"agree": 3, "disagree": 0}, "on_each_pair's_order": {"agree": 3, "disagree": 0}, "mean_difference": -0.00667, "mean_absolute_difference_as_percent_of_the_mean_size": 0.7, "mean_absolute_difference_in_changes_between_members_as_percent_of_their_mean_size": 1.0}, "HSE06 against r²SCAN+rVV10": {"on_each_member's_sign": {"agree": 3, "disagree": 0}, "on_each_pair's_order": {"agree": 3, "disagree": 0}, "mean_difference": -0.557, "mean_absolute_difference_as_percent_of_the_mean_size": 8.6, "mean_absolute_difference_in_changes_between_members_as_percent_of_their_mean_size": 0.7}}}]}